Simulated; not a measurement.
{"formula": "MoPd9Ag2", "space_group": "P4/mmm", "property": "orbital make-up of the electronic states", "method": {"name": "r²SCAN, with Löwdin's projections of the states", "program": "our DFT code", "known_error": "In our tests on 61 crystals, our DFT code and VASP agreed within 0.05 eV on a centre and 1 point on a share nine times in ten, but another choice of orbitals often changes a share by 10 to 60% of itself, and typically moves a centre by 0.1 eV, or by 0.3 for an early metal's d and 0.7 for a metal's p."}, "notes": ["Our DFT code projects the states on free atoms' orbitals, made orthogonal by Löwdin's method, and our own script averages over energy, so counts and shares are approximate.", "A shell's centre is the mean energy of the middle 80% of its filled states, over all its element's atoms, and its marks are the means around their 10% and 90% points. Its count includes its share of the bonds, so a formally empty shell has one too.", "Energies are from the Fermi level, and states are counted down to −12 eV, or −17 for Mo 4d. A shell may have gaps between its marks, so its centre is a mean and needn't be a level. Weight in a distant band can pull a mark far out, and the centre too.", "Densities of states are of both spins, and are converged to about 5%, except beside narrow peaks and in dips. Those at the Fermi level are averaged over about 0.1 eV, so beside a steep edge they take in its tail.", "The rest of the states lies in shells that aren't named, such as most elements' outer s, or in no orbital, as between the atoms. Most metals' empty p shells aren't projected on, so their neighbours' counts and shares take in part of that weight."], "values": {"filled_shells": {"Mo 4d": {"electrons_per_atom": 5.0, "centre_eV": -3.18, "lower_mark_eV": -5.5, "upper_mark_eV": -0.4}, "Pd 4d": {"electrons_per_atom": 9.3, "centre_eV": -2.68, "lower_mark_eV": -5.0, "upper_mark_eV": -0.7}, "Ag 4d": {"electrons_per_atom": 9.8, "centre_eV": -4.27, "lower_mark_eV": -5.3, "upper_mark_eV": -1.9}}, "states_at_the_fermi_level_per_eV_per_atom": 0.87, "mean_states_per_eV_per_atom_in_ranges_from_the_fermi_level": {"−1.5 to 0 eV": 1.38, "−0.3 to 0 eV": 1.11, "0 to 0.3 eV": 0.79, "0 to 1.5 eV": 0.58}, "shares_at_the_fermi_level_percent": {"Pd 4d": 67, "Mo 4d": 17, "Ag 4d": 3, "the rest": 13}, "states_at_the_fermi_level_per_eV_per_atom_of_its_element": {"Mo 4d": 1.78, "Pd 4d": 0.78, "Ag 4d": 0.13}}, "structure": {"cell": {"a": 3.934, "c": 11.832}, "sites": [["Mo", "1a", 0, 0, 0], ["Pd", "1c", 0.5, 0.5, 0], ["Pd", "2e", 0, 0.5, 0.5], ["Pd", "2h", 0.5, 0.5, 0.3282], ["Pd", "4i", 0, 0.5, 0.1575], ["Ag", "2g", 0, 0, 0.3327]], "relaxed_in": "r²SCAN", "starting_structure": "a calculated one from the Alexandria database"}, "ground_state": {"method": "r²SCAN", "program": "our DFT code", "energy_above_hull_meV_per_atom": 42, "magnetic_order": "none"}, "notes_on_the_results": {"notes": ["Within 1.5 eV of the Fermi level the density of states, per eV and atom and averaged over about 0.1 eV, is highest (1.93) at −0.80 eV. Within 1.5 eV of the Fermi level it is lowest (0.28) at +1.30 eV."]}, "run_times": {"this_property": ["Our DFT code, r²SCAN single point with density of states (12 atoms, 243 k-points, 1,734-point k-mesh for the density of states): 30 s on 16 vCPUs (Intel Xeon)."]}}